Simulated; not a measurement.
{"formula": "Sc3HfZr", "space_group": "C2/m", "property": "relaxed structure and formation energy", "method": {"name": "r²SCAN", "program": "dft", "known_error": "On alloys and other crystals with few anions or none in our tests, it missed measured formation enthalpies by 0.05 eV per atom and volumes by 1.5% on average. Its competing phases and elements may have used any of our builds. Put on one zero, their energies agreed within 0.13 meV per atom in nine of ten, but about one magnetic run in fifty ended in another state."}, "notes": ["A learned potential took the relaxation's first steps, and DFT finished it. No distortion of lower symmetry was looked for, except any that an order of spins or orbitals brings, so the crystal may be unstable against one.", "The values with spin–orbit coupling rest on a further run, with no atom moved. All the others leave it out.", "The hull is built from a list of measured and predicted phases of these elements, in the same method. Most of those were relaxed by a learned potential and then loosely by DFT, which in a few left the potential's cell as it was.", "In our tests the cohesive energies of 22 transition metals missed by 0.4 eV per atom on average, and a compound carries its elements' errors in proportion.", "The states at the Fermi level are averaged over about 0.1 eV.", "A label such as Sc1 counts that element's sites, in the structure's order.", "The formation energy is relative to hcp Sc (ferromagnetic in r²SCAN, unlike the real metal; the moments lower that metal by about 40 meV per Sc atom), hcp Hf and ω-Zr (lower in r²SCAN than its usual form).", "Our list of phases has no other structure of this formula, so none was compared."], "values": {"formation_energy_eV_per_atom": 0.055, "energy_above_hull_meV_per_atom": 65, "cohesive_energy_eV_per_atom": 4.77, "band_gap_eV": 0.0, "states_at_fermi_level_per_eV_per_atom": 1.33, "unenhanced_sommerfeld_coefficient_mJ_per_K2_per_mol_of_atoms": 3.14, "density_g_per_cm3": 5.62, "volume_Å3_per_atom": 23.9, "magnetic_order": "none", "formation_energy_with_spin_orbit_eV_per_atom": 0.053, "band_gap_with_spin_orbit_eV": 0.0, "states_at_fermi_level_with_spin_orbit_per_eV_per_atom": 1.29, "dimensions_of_bonding": 3, "is_polar": false, "nearest_neighbours_Å": {"Zr–Zr": 2.77, "Hf–Zr": 3.04, "Sc–Zr": 3.07, "Sc–Sc": 3.14}, "neighbours": {"Sc1": "4 Zr (2 at 3.19 and 2 at 3.29 Å), 7 Sc at 3.19 to 3.51 Å and 2 Hf at 3.34 Å", "Sc2": "8 Sc at 3.14 to 3.51 Å and 4 Hf at 3.21 Å [cuboctahedron]", "Sc3": "3 Zr (1 at 3.07 and 2 at 3.16 Å), 7 Sc at 3.14 to 3.42 Å and 2 Hf at 3.21 Å [anticuboctahedron]", "Hf": "1 Zr at 3.04 Å, 3 Hf (1 at 3.09 and 2 at 3.19 Å) and 8 Sc (6 at 3.21 and 2 at 3.34 Å) [cuboctahedron]", "Zr": "3 Zr (1 at 2.77 and 2 at 3.19 Å), 1 Hf at 3.04 Å and 7 Sc at 3.07 to 3.29 Å"}, "lowest_mixture_of_other_formulas": [{"formula": "Sc", "share_of_atoms": 0.58}, {"formula": "HfZr2", "space_group": "P6/mmm", "share_of_atoms": 0.3, "formation_energy_eV_per_atom": -0.03, "structure_is_from": "OQMD"}, {"formula": "ScHf5", "space_group": "P-62m", "share_of_atoms": 0.12, "formation_energy_eV_per_atom": -0.006, "structure_is_from": "the Materials Project"}], "energy_above_that_mixture_meV_per_atom": 65}, "structure": {"cell": {"a": 15.024, "b": 3.191, "c": 10.929, "beta": 114.18}, "sites": [["Sc", "4i", 0.1207, 0, 0.2337], ["Sc", "4i", 0.165, 0, 0.5468], ["Sc", "4i", 0.2126, 0, 0.8546], ["Hf", "4i", 0.4752, 0, 0.3481], ["Zr", "4i", 0.4285, 0, 0.0496]], "relaxed_in": "r²SCAN", "before_relaxation": {"source": "a calculated one from the Alexandria database", "space_group": "C2/m", "cell": {"a": 14.908, "b": 3.184, "c": 10.958, "beta": 114.27}, "sites": [["Sc", "4i", 0.121, 0, 0.2337], ["Sc", "4i", 0.1649, 0, 0.5471], ["Sc", "4i", 0.2119, 0, 0.8542], ["Hf", "4i", 0.4762, 0, 0.3486], ["Zr", "4i", 0.4281, 0, 0.0503]]}}, "notes_on_the_results": {"notes": ["No lower state came from starting with parallel or opposed spins. The first, coarse run had moments, which died in the relaxation."]}, "run_times": {"relaxation_and_ground_state": ["The learned potential PET-MAD, first guess at the structure, which DFT may not use (10 atoms): 11 s on 4 vCPUs (AMD EPYC).", "r²SCAN single point, 3 runs (10 atoms): from 15 s (144 k-points, light settings) to 54 s (54 k-points, spin-polarised) on 4 vCPUs (AMD EPYC), summing to 87 s.", "r²SCAN single point, 18 runs: from 12 s (10 atoms, 144 k-points, spin-polarised, light settings) to 2.3 min (20 atoms, 72 k-points, spin-polarised, light settings) on 16 vCPUs (AMD EPYC), summing to 9.2 min.", "r²SCAN relaxation, 2 runs (10 atoms, 225 k-points, spin-polarised, 5 steps): 82 to 87 s each on 16 vCPUs (AMD EPYC).", "r²SCAN single point with band energies (10 atoms, 225 k-points, bands at 283 k-points): 18 s on 16 vCPUs (AMD EPYC).", "r²SCAN single point with density of states (10 atoms, 90 k-points, 720-point k-mesh for the density of states): 17 s on 16 vCPUs (AMD EPYC).", "r²SCAN+SOC single point with density of states (10 atoms, 90 k-points, 720-point k-mesh for the density of states): 54 s on 16 vCPUs (AMD EPYC).", "Together these used 3.7 vCPU-hours."]}}